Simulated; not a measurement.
{"formula": "K3NaCd2F9", "space_group": "P-3m1", "property": "plasma frequency and Fermi velocity", "method": {"name": "r²SCAN", "program": "The DFT code and BoltzTraP2 26.3.1", "known_error": "In our tests on 28 metals, its plasma frequencies missed the measured ones by 13% in the median and were mostly too high, most of all in the magnets Fe and FeSn, at 1.7 and 2.6 times the measured."}, "notes": ["BoltzTraP2 interpolated the bands from 238 irreducible k-points. The sums over the Fermi surface are at 300 K, without spin–orbit coupling. The plasma frequency is Drude's, unscreened. All electrons are taken to have one mean free path λ, which isn't calculated. Correlations that make electrons heavier are left out.", "These are the figures of the magnetic order that is given, and can change much with that order.", "The remaining notes are on the crystal's structure and ground state.", "Without a U, r²SCAN can turn an insulating oxide or halide with moments into a metal.", "r²SCAN can give a metal moments that are too large, or that the real one lacks, and can choose the wrong order."], "caution": "The crystal's structure or ground state is in some doubt; see the notes after the results.", "structure": {"cell": {"a": 6.089, "c": 7.518}, "sites": [["K", "1a", 0, 0, 0], ["K", "2d", "1/3", "2/3", 0.3594], ["Na", "1b", 0, 0, 0.5], ["Cd", "2d", "1/3", "2/3", 0.8318], ["F", "3e", 0.5, 0, 0], ["F", "6i", 0.1678, 0.8322, 0.6718]], "relaxed_in": "r²SCAN", "starting_structure": "a calculated one from the Alexandria database"}, "values": {"plasma_frequency_eV": 0.79, "rms_fermi_velocity_1e5_m_per_s": 1.47, "resistivity_times_mean_free_path_1e-16_ohm_m2": 122, "lowest_plasma_frequency_eV": 0.49, "highest_plasma_frequency_eV": 0.9, "resistivity_times_mean_free_path_along_best_axis_1e-16_ohm_m2": 96.0, "resistivity_times_mean_free_path_along_worst_axis_1e-16_ohm_m2": 270, "spin_polarisation_of_current_percent": -100}, "ground_state": {"method": "r²SCAN", "program": "dft", "energy_above_hull_meV_per_atom": 18, "magnetic_order": "ferromagnetic", "kind_of_order_is_decided_in_this_method": false}, "notes_on_the_results": {"notes": ["The plasma frequency is 0.90 eV in the ab plane and 0.49 along c, with a root mean square of 0.79.", "The resistivity times λ is 96.0 × 10⁻¹⁶ Ω m² in the ab plane and 270 along c, with a harmonic mean of 122.", "The mean plasma frequency is 0.00 eV for the majority spin and 0.79 eV for the minority spin, which add in squares. In these sums the two spins have 0.00 and 0.18 states per eV and atom. With one relaxation time, the current's spin polarisation is 100%, in favour of the minority spin.", "The remaining notes are on the crystal's structure and ground state.", "The magnetic order is undecided, since a rougher run with opposed spins, which are slight within the atomic spheres, ended near or below parallel spins and wasn't followed up.", "The ground state's Fermi level lies about 0.2 eV below a gap of about 5.0 eV, with 1 hole between them for every 15 atoms."]}, "run_times": {"this_property": ["r²SCAN single point with band energies, 5 runs (15 atoms, 448 k-points, spin-polarised): from 20 s (bands at 50 k-points) to 63 s (bands at 320 k-points) on 16 vCPUs (Intel Xeon), summing to 3.6 min.", "BoltzTraP2, band interpolation and Boltzmann transport, 3 runs (15 atoms, 5 bands): from 2 s (238 irreducible k-points) to 3 s (101 irreducible k-points) on 4 vCPUs (AMD EPYC), summing to 8 s.", "Together these used 58 vCPU-minutes."]}}